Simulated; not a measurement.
{"formula": "WTe2", "space_group": "P6_3/mmc", "property": "core-level binding energy in X-ray photoemission", "of": {"line": "Te 3d5/2"}, "method": {"name": "HSE06 without the valence electrons' spin–orbit coupling, with a core electron taken out of one atom in a supercell of 54 atoms, and the valence electrons relaxed (ΔSCF)", "program": "dft", "known_error": "In our tests without moments, this calculation in HSE06 put 15 measured lines of elements past Ti too low by 0.4 to 2.8 eV, so only differences between one element's crystals should be set against measurements."}, "notes": ["The hole leaves the supercell charged. The DFT code adds 0.10 eV for its periodic images, with the electrons' permittivity of 8.2 to 17.6 that it gives in r²SCAN.", "Counted from the valence band's top, an energy tells as much of that top as of the atom's charge, and a spectrum that is counted from the Fermi level would lie higher.", "If the valence band's top is mainly of the p states of Te, spin–orbit coupling would raise it, and the energy with it, by tenths of an eV.", "The energies are the calculation's own, with no measured line to set their scale. In the supercell, the DFT code's search for a lower state of the electrons was off. Satellites, vibrations and surfaces are left out.", "The remaining notes are on the crystal's structure and ground state.", "A real form can lie above another if it is made at high pressure or temperature. DFT can also misrank two forms, as r²SCAN puts rutile above anatase, and hcp Co above bcc.", "Without spin–orbit coupling, a narrow gap in r²SCAN+rVV10 of a compound of Sb, Te, Hg or Tl can be too wide as well as too narrow.", "With spin–orbit coupling a gap in r²SCAN+rVV10 is usually too narrow, so it needn't be nearer the real one than the gap without."], "caution": "The crystal's structure or ground state is in some doubt; see the notes after the results.", "values": {"binding_energy_from_the_valence_band_top_eV": 569.57, "counted_from": "the valence band's top"}, "structure": {"cell": {"a": 3.539, "c": 14.212}, "sites": [["W", "2c", "1/3", "2/3", 0.25], ["Te", "4f", "1/3", "2/3", 0.6234]], "relaxed_in": "r²SCAN+rVV10", "starting_structure": "a calculated one from the Materials Project"}, "ground_state": {"method": "r²SCAN+rVV10", "program": "dft", "energy_above_hull_meV_per_atom": 30, "magnetic_order": "none"}, "notes_on_the_results": {"notes": ["The same calculation in plain r²SCAN gives 572.38 eV. Part of that difference is the core's own, and alike in all of the element's crystals.", "The remaining notes are on the crystal's structure and ground state.", "The crystal lies 30 meV per atom above another structure of this formula, one from the Materials Project in space group Pmn2_1."]}, "run_times": {"this_property": ["HSE06 single point (6 atoms, 72 k-points): 47 s on 16 vCPUs (Intel Xeon).", "r²SCAN DFPT permittivity and Born charges with their ground state (6 atoms, 300 k-points, further k-points of its own for the field's response): 23 s on 16 vCPUs (AMD EPYC).", "pydefect, image-charge correction: 2 s on 4 vCPUs (AMD EPYC).", "HSE06 ΔSCF core-level binding energy from a ground state and a spin-polarised core-hole run (54 atoms, 2×2×2 k-mesh): 38 min on 32 vCPUs (Intel Xeon).", "r²SCAN+rVV10 single point (6 atoms, 72 k-points): 7 s on 4 vCPUs (AMD EPYC).", "r²SCAN single point (6 atoms, 72 k-points): 4 s on 4 vCPUs (AMD EPYC).", "r²SCAN ΔSCF core-level binding energy from a ground state and a spin-polarised core-hole run (54 atoms, 2×2×2 k-mesh): 1.8 min on 16 vCPUs (AMD EPYC).", "Together these used 21 vCPU-hours."]}}